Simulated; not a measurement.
{"film": "amorphous InGaZnO₄ of low density (5.53 g/cm³)", "defect": "an oxygen vacancy", "method": "Plane-wave PAW DFT in VASP 6.6.1, with the potentials In_d, Ga_d_GW, Zn, O and H, at 450 eV, in a periodic amorphous cell of about 72 metal atoms, made self-consistent at the one k-point (¼, ¼, ¼). Each run begins with a rough one in PBEsol, which in a charged cell gives a BRMIX warning, as it starts from neutral atoms. Every run is a single point at a structure that r²SCAN relaxed in our DFT code, in a cell that a learned potential had quenched. A defect's structure is a minimum from a search about one site. It needn't be the lowest there, nor its charge the stable one. The cell has one defect for about 100 O, and a uniform background cancels any charge. Its O are matched to the perfect film's by the least movement, which also names any vacant site, and a distance from the defect is from the nearest of that site and its H. r²SCAN and LAK are meta-GGAs, and HSE06 is a screened hybrid. A hyperfine coupling, as ESR or ENDOR sees it, is between the cell's one unpaired electron and a nucleus, with the atoms at rest, scalar relativity and no spin–orbit coupling. It has an isotropic (Fermi contact) part and a dipolar one, and its principal values include both. The core's polarisation is included for O, and left out for the metals. The nuclear g-factors are 5.586 for ¹H, −0.758 for ¹⁷O, 1.231 for ¹¹⁵In, 1.344 for ⁶⁹Ga and 0.350 for ⁶⁷Zn, from PySCF's table. An atom's spin is that within its own sphere, so the atoms' spins add up to less than one, and H's small sphere holds only about 37% of a neutral H atom's. The spread is the share of the atoms over which the spin lies, by the participation ratio of their spins' sizes. The pattern's standard deviation is that in field of all the ESR lines together, resolved splittings included, from the couplings of all the cell's In, Ga and H, taken as those isotopes, over all directions, at a g of 2 and in a much greater field. It isn't one line's width, and where one nucleus gives most of it, ESR may see separate lines. In, Ga and Zn count as bonded to O within 2.65, 2.35 and 2.5 Å, and to H within 2.45, 2.2 and 2.25, and H to O within 1.3.", "film's_making": "The film is modelled by 8 cubic, periodic and stoichiometric cells of 168 atoms, with no surface and no hydrogen of their own. A learned potential cooled each from a melt, at 10 K/ps from 1,900 to 700 K, in a swollen box that it then released, which left it less dense, with wider voids. r²SCAN relaxed the cells to zero pressure, though a cube keeps a shear stress of about 1 GPa, and aged them: it put a vacancy (neutral, and +2) or a proton at each O, or a hydride beside each metal atom, relaxed, undid that and relaxed again, and kept any form that was over 0.04 eV lower with no O–O or metal–metal bond. A wider search can still find lower ones. A sputtered or ALD film isn't made so, and its structure may differ.", "known_errors": "Such a form is almost never the stable one, and many sites have none. Of about 2,100, 99% lay over the mean of the two neighbouring charges in HSE06, and a neutral H atom by 1.7 to 3.2 eV. In eight small radicals in r²SCAN, each element's largest principal values were on average within 3% of those of PySCF with all electrons. In another, whose spin lies in a p orbital of O, r²SCAN's isotropic part there was 50% too large, and HSE06's 4%. At a Zn with spin in its d shell, the core's term that is left out can exceed the isotropic coupling. In six defects' cells in r²SCAN, four k-points moved the largest isotropic coupling by at most 3%, though in three the gap closed, so a larger cell, which wasn't tried, might not hold the electron so. LAK's and HSE06's values are at r²SCAN's structure, and would differ at their own. No second code has repeated a film.", "lab_check": "Against the largest principal values at ten nuclei, of interstitial Zn in ZnSe, H in CaF₂, muonium in MgO and the radicals ZnH, GaO and InO, HSE06's median miss was 5%, with eight within 30%, which passes our bars of 15% and three quarters. r²SCAN's was 5%, and LAK's 6%. But the only Ga and In among them, in GaO and InO, were 46 and 68% too small in HSE06, 30 and 44% in r²SCAN, and 10 and 12% in LAK. We found no measured coupling of a vacancy, or in a film.", "series": "Hyperfine couplings: oxygen vacancies in amorphous InGaZnO₄ of low density (5.53 g/cm³)", "cell": {"name": "cell 1, site 111", "atoms_with_no_defect": "In24 Ga24 Zn24 O96", "side_Å": 13.11, "film's_density_g/cm³": 5.53}, "charge": "+1", "metals_about_the_vacant_site_in_the_perfect_film": "InGa2", "atoms_within_4_Å_of_the_defect_or_described_below,_by_their_numbers_in_this_cell,_xyz_in_Å": "the vacant site: 0.00 0.00 0.00; Ga 35: 0.42 -1.52 0.50; In 12: -0.73 0.08 -2.06; O 122: 0.02 1.93 -1.43; Ga 29: 1.25 2.16 -0.11; O 125: 1.08 -1.21 -2.21; O 139: -0.46 -1.67 2.14; O 154: 2.24 -1.64 0.59; O 105: 2.77 1.05 -0.15; Zn 51: 2.67 -0.70 -1.11; O 134: -0.30 -2.95 -0.42; O 114: 0.52 2.50 1.57; O 94: -2.44 1.41 1.35; O 95: -2.75 0.15 -1.59; O 127: 1.74 -0.02 2.84; Ga 40: -1.30 2.81 1.66; Zn 54: -3.13 1.72 -0.43; Ga 36: 0.04 -2.93 -2.25; Ga 41: 0.66 -1.24 3.57; O 112: -1.19 -1.78 -3.21; Zn 66: 2.03 -1.21 -3.90; In 8: -4.71 -0.67 -1.76", "about_this_form": ["In r²SCAN this form's highest filled level lies over the conduction edge or within 0.6 eV of it, so in a larger cell the band may take its electrons."], "electrons": "one more than O²⁻, OH⁻, H⁻ and H₂ need", "spin's_spread": {"r²SCAN": 0.043, "LAK": 0.043, "HSE06": 0.037}, "atom_with_the_most_spin_in_its_sphere": {"r²SCAN": "Ga 35", "LAK": "Ga 35", "HSE06": "Ga 35"}, "nuclei,_which_are_any_H_and_the_atoms_with_the_most_spin_or_contact_density": [{"nucleus": "⁶⁹Ga of atom 35", "neighbours": "O at 1.82, 1.85 and 1.87 Å; nearest metal Zn at 2.88 Å", "from_the_defect_Å": 1.65, "in_the_perfect_film": "O at 1.81, 1.83, 1.85 and 1.86 Å; nearest metal Zn at 2.85 Å", "moved_from_there_Å": 0.18, "spin_in_s,_p_and_d": {"r²SCAN": "0.093 0.095 0.009", "LAK": "0.095 0.094 0.008", "HSE06": "0.097 0.099 0.011"}, "isotropic_coupling_MHz": {"r²SCAN": 1802, "LAK": 1864, "HSE06": 1849}, "principal_values_MHz": {"r²SCAN": [1738, 1740, 1928], "LAK": [1796, 1797, 2000], "HSE06": [1782, 1784, 1982]}}, {"nucleus": "¹⁷O of atom 154", "neighbours_(and_how_many_O_each_metal_has)": "Ga at 1.82 Å (3 O), Zn at 1.98 Å (4 O), In at 2.14 Å (5 O)", "from_the_defect_Å": 2.84, "in_the_perfect_film": "Ga at 1.83 Å (4 O), Zn at 1.99 Å (4 O), In at 2.14 Å (6 O)", "moved_from_there_Å": 0.18, "spin_in_s,_p_and_d": {"r²SCAN": "0.004 0.062 0.000", "LAK": "0.004 0.063 0.000", "HSE06": "0.004 0.061 0.000"}, "isotropic_coupling_MHz": {"r²SCAN": -32.5, "LAK": -34.7, "HSE06": -31.6}, "principal_values_MHz": {"r²SCAN": [-19.9, -20.2, -57.4], "LAK": [-22.7, -22.9, -58.5], "HSE06": [-18.9, -19.3, -56.7]}}, {"nucleus": "¹⁷O of atom 134", "neighbours_(and_how_many_O_each_metal_has)": "Ga at 1.85 Å (3 O), Ga at 1.86 Å (5 O), Zn at 2.00 Å (4 O)", "from_the_defect_Å": 2.99, "in_the_perfect_film": "Ga at 1.85 Å (4 O), Ga at 1.87 Å (5 O), Zn at 1.99 Å (4 O)", "moved_from_there_Å": 0.07, "spin_in_s,_p_and_d": {"r²SCAN": "0.005 0.053 0.000", "LAK": "0.006 0.056 0.000", "HSE06": "0.006 0.051 0.000"}, "isotropic_coupling_MHz": {"r²SCAN": -49.4, "LAK": -51.1, "HSE06": -50.3}, "principal_values_MHz": {"r²SCAN": [-38.5, -38.8, -71.0], "LAK": [-40.2, -40.5, -72.6], "HSE06": [-39.3, -39.7, -71.9]}}, {"nucleus": "¹¹⁵In of atom 12", "neighbours": "O at 2.08, 2.09, 2.23, 2.23 and 2.25 Å; nearest metal Zn at 3.08 Å", "from_the_defect_Å": 2.18, "in_the_perfect_film": "O at 2.11, 2.13, 2.14, 2.24, 2.28 and 2.32 Å; nearest metal Ga at 3.02 Å", "moved_from_there_Å": 0.08, "spin_in_s,_p_and_d": {"r²SCAN": "0.021 0.017 0.009", "LAK": "0.019 0.017 0.009", "HSE06": "0.025 0.019 0.009"}, "isotropic_coupling_MHz": {"r²SCAN": 641, "LAK": 539, "HSE06": 700}, "principal_values_MHz": {"r²SCAN": [615, 616, 691], "LAK": [511, 513, 594], "HSE06": [671, 672, 758]}}, {"nucleus": "⁶⁷Zn of atom 66", "neighbours": "O at 1.88, 1.94, 2.05 and 2.06 Å; nearest metal Zn at 2.91 Å", "from_the_defect_Å": 4.56, "in_the_perfect_film": "O at 1.87, 1.90, 2.04 and 2.06 Å; nearest metal Zn at 2.93 Å", "moved_from_there_Å": 0.02, "spin_in_s,_p_and_d": {"r²SCAN": "0.005 0.004 0.000", "LAK": "0.005 0.004 0.000", "HSE06": "0.005 0.004 0.000"}, "isotropic_coupling_MHz": {"r²SCAN": 23.6, "LAK": 21.8, "HSE06": 21.6}, "principal_values_MHz": {"r²SCAN": [22.8, 23.0, 25.1], "LAK": [21.0, 21.2, 23.2], "HSE06": [20.8, 20.9, 23.0]}}, {"nucleus": "¹¹⁵In of atom 8", "neighbours": "O at 2.14, 2.14, 2.17, 2.25, 2.28 and 2.47 Å; nearest metal Zn at 3.02 Å", "from_the_defect_Å": 5.07, "in_the_perfect_film": "O at 2.13, 2.15, 2.17, 2.25, 2.29 and 2.46 Å; nearest metal Zn at 3.02 Å", "moved_from_there_Å": 0.05, "spin_in_s,_p_and_d": {"r²SCAN": "0.002 0.001 0.000", "LAK": "0.002 0.001 0.000", "HSE06": "0.002 0.001 0.000"}, "isotropic_coupling_MHz": {"r²SCAN": 55.2, "LAK": 42.3, "HSE06": 47.8}, "principal_values_MHz": {"r²SCAN": [54.0, 54.1, 57.5], "LAK": [41.0, 41.2, 44.6], "HSE06": [46.5, 46.6, 50.3]}}], "ESR_pattern's_standard_deviation_mT": {"whole": {"r²SCAN": 98.3, "LAK": 93.3, "HSE06": 103.5}, "without_the_nucleus_that_adds_most": {"r²SCAN": 66.8, "LAK": 56.1, "HSE06": 72.4}}, "run_times": ["r²SCAN single point with spin, and hyperfine couplings, in VASP (167 atoms): 2,795 s on 16 vCPUs (AMD EPYC).", "LAK single point with spin, and hyperfine couplings, in VASP (167 atoms): 3,182 s on 16 vCPUs (AMD EPYC).", "HSE06 single point with spin, and hyperfine couplings, in VASP (167 atoms): 2,660 s on 32 vCPUs (Intel Xeon)."]}